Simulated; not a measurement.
{"formula": "KBiSnBr6", "space_group": "P4_2nm", "property": "Mössbauer parameters", "of": {"nucleus": "119Sn"}, "method": {"name": "r²SCAN+rVV10", "program": "dft", "known_error": "In our tests its isomer shifts missed 27 measured ones by 0.12 mm/s on average, and its splittings were typically a quarter off, and too large for tin(II)."}, "notes": ["The parameters are for atoms at rest. Velocities are for the γ ray of 23.87 keV. The splitting has the sign of eQVzz, for the excited level's tabulated quadrupole moment Q of −132 mb (Stone, IAEA, INDC(NDS)-0833, 2021).", "The isomer shift is against CaSnO₃ or SnO₂, from the density at the nucleus by a straight line that is fitted to the measured shifts of 27 sites. How well it ranks similar crystals hasn't been tested.", "Spin–orbit coupling is left out, which can move the gradients at and beside Bi and Sn. In our tests it moved some heavy elements' by next to nothing, and Bi's in Bi₂Se₃ by over half.", "The remaining notes are on the crystal's structure and ground state.", "Without spin–orbit coupling, the gap in r²SCAN+rVV10 of a compound of Pb, Bi or Po can be far wider than the real one, as it is in PbTe and Bi₂Te₃.", "With spin–orbit coupling a gap in r²SCAN+rVV10 is usually too narrow, so it needn't be nearer the real one than the gap without."], "values": {"sites": {"Sn": {"isomer_shift_mm_per_s": 4.15, "quadrupole_splitting_mm_per_s": 0.19, "Vzz_1e21_V_per_m2": -2.06, "asymmetry": 0.79, "Vzz_axis": "along c"}}}, "structure": {"cell": {"a": 7.101, "c": 13.308}, "sites": [["K", "2a", 0, 0, 0], ["Bi", "2a", 0, 0, 0.3334], ["Sn", "2a", 0, 0, 0.6685], ["Br", "4c", 0.1856, 0.1856, 0.4993], ["Br", "4c", 0.2053, 0.2053, 0.184], ["Br", "4c", 0.2158, 0.2158, 0.8235]], "relaxed_in": "r²SCAN+rVV10", "starting_structure": "a calculated one from the Alexandria database"}, "ground_state": {"method": "r²SCAN+rVV10", "program": "dft", "energy_above_hull_meV_per_atom": 62, "magnetic_order": "none"}, "notes_on_the_results": {"notes": ["By Löwdin's projections, Sn's valence shell holds 1.94 s and 1.42 p electrons, of which the p orbital along the axis of Vzz holds 0.49 electrons, and the two across it 0.47 each on average. These counts move charge from anions to cations, so they compare only between sites with like neighbours, and to about 0.03 electron. In our tests an imbalance of under 0.2 electron followed the gradient poorly. In a few test crystals an s electron was worth about +3.6 mm/s of shift, and a p electron −0.4."]}, "run_times": {"this_property": ["r²SCAN+rVV10 single point with electric field gradients (18 atoms, 64 k-points): 78 s on 4 vCPUs (Intel Xeon).", "r²SCAN+rVV10 single point (18 atoms, 64 k-points): 83 s on 4 vCPUs (Intel Xeon).", "Together these used 11 vCPU-minutes."]}}